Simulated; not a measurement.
{"formula": "GaVO4", "space_group": "Cmcm", "property": "point defect", "of": {"defect": "interstitial H"}, "method": {"name": "DD-RSH-CAM supercell at one k-point, with the atoms held where r²SCAN left them after a search in PBEsol, and corrected for its size", "program": "Our DFT code for the hybrid's energies, with VASP 6.6.1 for the search and the defect's orbitals, our DFT code for the band gap and the permittivities, and pydefect 0.10.1 for the correction", "known_error": "This sort of defect wasn't checked systematically, but donors' levels deeper than 0.1 eV were 0.4 eV from measured ones on average, and anion vacancies' 0.2 eV. Those checks against measurement, and any on this hybrid's levels in the notes, took its energies from VASP, and weren't repeated with our DFT code's, which are used here."}, "notes": ["Charges from +1 to −1 were calculated, in a supercell of 96 atoms whose images lie 11.2 Å apart. There, at one mean-value k-point, away from Γ, VASP relaxed twelve defect structures with PBEsol, and then, with r²SCAN, the best at each charge that the defect held. A relaxation stops, often at its first step in the second functional, once it is predicted to gain under 4 meV more in the first or 8 meV in the second, and that gain is counted. One that runs out of steps may have up to 50 meV left. The size correction (after Kumagai and Oba) uses a static permittivity of 8.9 to 12.8 by axis.", "Only its likeliest places were calculated, so a lower one may have been missed. Only the nearest neighbours are listed, so longer bonds may be left out.", "The remaining notes are on the crystal's structure and ground state.", "In our tests on thirteen oxides of pentavalent V, the gap in r²SCAN was from 13% narrower than the measured one to 30% wider, and more often wider."], "caution": "Some of these results are doubtful; see the notes after them.", "structure": {"cell": {"a": 5.576, "b": 8.194, "c": 6.017}, "sites": [["Ga", "4a", 0, 0, 0], ["V", "4c", 0, 0.3579, 0.25], ["O", "8f", 0, 0.238, 0.0297], ["O", "8g", 0.2338, 0.9794, 0.25]], "relaxed_in": "r²SCAN", "starting_structure": "a calculated one from the Alexandria database"}, "values": {"host_band_gap_eV": 6.31, "stable_charges": [1, 0], "transition_levels": [{"charges": "+1/0", "above_valence_band_eV": 3.22, "below_conduction_band_eV": 3.1}]}, "ground_state": {"method": "r²SCAN", "program": "our DFT code", "energy_above_hull_meV_per_atom": 0, "magnetic_order": "none"}, "notes_on_the_results": {"notes": ["VASP then ran DD-RSH-CAM on three of the defect's structures and on the perfect cell, with the atoms held. Those are the states that were stable in r²SCAN or might become so, and the hybrid hasn't tested any other charge. The valence-band top is the perfect cell's highest level, moved by r²SCAN's step from its k-point to the true top, and the gap of 6.3 eV is DD-RSH-CAM's by our DFT code. DD-RSH-CAM's share of exact exchange falls from 100% at short range to 24% at long range, which is the inverse of the crystal's electronic permittivity, and is half way between at 0.3 Å. Where a band edge is made of d levels whose shell isn't full, DD-RSH-CAM's gap can be far too wide: by 1 to 3 eV in the monoxides from MnO to NiO (Liu et al., 2020, J. Phys.: Condens. Matter 32, 015502). In our tests it is 0.7 eV too wide in TiO₂, whose shell is empty, and in LiCoO₂, whose cobalt has no moment, it is 6.5 eV where HSE06 gives 4.2. Our DFT code then ran each of VASP's DD-RSH-CAM supercells again, with its own PAW files, starting from VASP's spins, and sought no other spin. The hybrid's energies and forces, the potentials for its size corrections and the perfect cell's levels are all our DFT code's. VASP's runs give only the shapes and heights of the defect's orbitals, which decide whether a state counts, and the atoms' shares of the spin.", "As the Fermi level rises through the gap, the defect's charge goes from +1 to 0. (+1/0) lies 3.22 eV above the valence-band top and 3.10 eV below the conduction-band bottom. No negative state was found to be stable in the gap.", "Counting from the valence-band top, the study from r²SCAN's energies, in HSE06's gap of 4.8 eV, has (+1/0) at 3.30 eV. That puts (+1/0) 1.46 eV below HSE06's conduction-band bottom.", "At a charge of +1, it has 1 O at 0.99 Å. At a charge of 0, with one unpaired electron and 96% of the atoms' spin on one V, it has 1 O at 0.99 Å.", "At a charge of 0, DD-RSH-CAM leaves a force of 1.5 eV/Å, net of any in the perfect cell, on an atom, so that state might gain up to some tenths of an eV by relaxing."]}, "run_times": {"this_property": ["Our DFT code, r²SCAN DFPT permittivity and Born charges with their ground state (12 atoms, 60 k-points, further k-points of its own for the field's response): 5 s on 16 vCPUs (AMD EPYC).", "Our DFT code, RPA@r²SCAN dielectric matrix at one q-point with its ground state (12 atoms, 4 k-points, 1,234 empty bands, 150 eV screening cutoff): 16 s on 16 vCPUs (AMD EPYC).", "Our DFT code, DD-RSH-CAM single point (12 atoms, 45 k-points): 28 s on 16 vCPUs (AMD EPYC).", "Our DFT code, DD-RSH-CAM's screened stand-in single point with band energies (12 atoms, 45 k-points, bands at 3 k-points): 46 s on 16 vCPUs (AMD EPYC).", "Our DFT code, r²SCAN single point (12 atoms, 60 k-points): 12 s on 4 vCPUs (Intel Xeon).", "Our DFT code, HSE06 single point with band energies (12 atoms, 45 k-points, bands at 3 k-points): 28 s on 16 vCPUs (AMD EPYC).", "Our DFT code, r²SCAN single point with band energies (12 atoms, 180 k-points, bands at 4 k-points): 15 s on 4 vCPUs (Intel Xeon).", "Our DFT code, r²SCAN DFPT Γ-point phonons, permittivity and Born charges with their ground state (12 atoms, 60 k-points, further k-points of its own for the field's response): 12 s on 16 vCPUs (AMD EPYC).", "pydefect, finite-size charge corrections, 16 runs: 2 to 4 s each on 4 vCPUs (AMD EPYC), summing to 47 s.", "Our DFT code, DD-RSH-CAM single point of a supercell, 4 runs (1 k-point): from 5.8 min (97 atoms) to 20 min (97 atoms, spin-polarised) on 4 vCPUs (Intel Xeon), summing to 38 min.", "Its runs, timed or not, include those on the perfect crystal, and the semilocal search for the defect's structures."]}}